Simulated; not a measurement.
{"formula": "Ba2TeSe", "space_group": "R-3m", "property": "surface energy and band edges", "of": {"face": "(2 1 -3 4)", "termination": "Ba2TeSe, with Ba2TeSe at 1.52 Å beneath it as cut"}, "method": {"name": "r²SCAN+rVV10 on a slab, with HSE06 for the band edges that are marked so", "program": "dft", "known_error": "In our tests on ten faces, ionisation energies were on average 0.4 eV off in HSE06 and 0.8 in r²SCAN, and up to 1.1 and 1.7 too low (MgO), and seven faces' affinities 0.3 and 0.4 eV off on average, and up to 0.9 and 1.2; the surface energy is untested."}, "notes": ["The cut breaks 5.8 Ba–Se (3.34 Å) and 5.8 Ba–Te (3.47 Å) bonds per nm², for the two new faces together.", "The slab is bare and stoichiometric. A learned potential (PET-OMat) chose its cut and starting positions, from which r²SCAN+rVV10 relaxed it, with its middle held. A reconstruction may have been missed.", "The remaining notes are on the crystal's structure and ground state.", "The gap in r²SCAN+rVV10 is typically 20 to 30% too narrow, by our tests.", "With spin–orbit coupling a gap in r²SCAN+rVV10 is usually too narrow, so it needn't be nearer the real one than the gap without."], "values": {"surface_energy_J_per_m2": 0.59, "ionisation_energy_eV": 4.49, "electron_affinity_eV": 2.52, "ionisation_energy_hse06_eV": 4.72, "electron_affinity_hse06_eV": 2.33, "gap_at_face_eV": 1.96, "tensile_surface_stress_averaged_over_directions_N_per_m": 0.4, "outer_atoms_move_out_from_slab_middle_A": {"Ba": -0.12, "Se": -0.16, "Te": 0.12}}, "structure": {"cell": {"a": 4.81, "c": 23.646}, "sites": [["Ba", "6c", 0, 0, 0.2451], ["Te", "3a", 0, 0, 0], ["Se", "3b", 0, 0, 0.5]], "relaxed_in": "r²SCAN+rVV10", "starting_structure": "a calculated one from the Alexandria database", "slab": {"atoms": 44, "thickness_A": 16.7, "surface_cell": {"a": 8.36, "b": 12.73, "gamma": 77.4}}}, "ground_state": {"method": "r²SCAN+rVV10", "program": "dft", "energy_above_hull_meV_per_atom": 12, "magnetic_order": "none"}, "notes_on_the_results": {"notes": ["The values leave out spin–orbit coupling, which takes the crystal's gap from 1.96 to 1.73 eV, and can move both band edges."]}, "run_times": {"this_property": ["The learned potential PET-OMat, first guess at the structure, which DFT may not use (4 atoms): 10 s on 4 vCPUs (AMD EPYC).", "The learned potential PET-OMat, screening and relaxations of candidate slabs, 3 runs (at most 128 atoms): from 24 s (1 face) to 94 s (13 faces) on 16 vCPUs (Intel Xeon), summing to 2.4 min.", "r²SCAN+rVV10 relaxation in a fixed cell, 8 runs (cell with vacuum): from 16 s (20 atoms, 8 k-points, 4 steps) to 48 s (44 atoms, 4 k-points, 5 steps) on 16 vCPUs, summing to 4.2 min.", "r²SCAN+rVV10 single point, 10 runs (cell with vacuum): from 13 s (32 atoms, 4 k-points) to 41 s (48 atoms, 9 k-points) on 16 vCPUs, summing to 4.4 min.", "r²SCAN+rVV10 single point, 5 runs: from 8 s (4 atoms, 120 k-points) to 22 s (28 atoms, 2 k-points, cell with vacuum) on 4 vCPUs (AMD EPYC), summing to 71 s.", "r²SCAN+rVV10 single point with band energies, 4 runs (cell with vacuum): from 34 s (28 atoms, 15 k-points, bands at 18 k-points) to 1.9 min (48 atoms, 9 k-points, bands at 17 k-points) on 16 vCPUs (AMD EPYC), summing to 5.7 min.", "r²SCAN+rVV10 single point with band energies, 2 runs (4 atoms, bands at 1 k-point): 4 s (49 k-points) and 5 s (64 k-points) on 4 vCPUs (AMD EPYC).", "HSE06 single point, 5 runs: from 7 s (4 atoms, 64 k-points) to 80 s (32 atoms, 4 k-points, cell with vacuum) on 16 vCPUs (AMD EPYC), summing to 4.2 min.", "Together these used 5.7 vCPU-hours.", "These runs were for 4 cuts of its faces together."]}}